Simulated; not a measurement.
{"formula": "BaLaInSe4", "space_group": "P2_1/m", "property": "effective masses", "method": {"name": "r²SCAN+rVV10 without spin–orbit coupling or phonons, as the bare bands' conductivity masses, averaged over each edge's carriers at 300 K", "program": "The DFT code and BoltzTraP2 26.3.1", "known_error": "In our tests against HSE06 with spin–orbit coupling, r²SCAN's mean masses were 8% off for the electrons of 12 semiconductors and 13% off for the holes of nine, which were mostly too light."}, "notes": ["A carrier's mass is the harmonic mean over directions.", "The distance to the next band is the least at one k-point, among the states within 0.1 eV of the edge.", "Spin–orbit coupling on its heavy atoms can change the masses markedly.", "Coordinates of k are in the reciprocal axes of the conventional cell.", "The remaining notes are on the crystal's structure and ground state.", "The gap in r²SCAN+rVV10 is typically 20 to 30% too narrow, by our tests."], "values": {"electron_mass_mₑ": 0.54, "electron_masses_by_direction_mₑ": {"at 11° from a": 0.47, "along b": 0.54, "at 11° from the normal to the ab plane": 0.61}, "electron_density_of_states_mass_mₑ": 0.52, "effective_density_of_conduction_states_at_300_K_per_cm3": 9.5e+18, "conduction_bottom_at": "zone-boundary point k = (0.5, 0, 0)", "distance_to_the_next_conduction_band_eV": 0.88, "hole_mass_mₑ": 0.62, "hole_masses_by_direction_mₑ": {"along b": 0.24, "normal to the bc plane": 3.0, "along c": 3.4}, "hole_density_of_states_mass_mₑ": 1.2, "effective_density_of_valence_states_at_300_K_per_cm3": 3.4e+19, "valence_top_at": "Γ", "distance_to_the_next_valence_band_eV": 0.2}, "structure": {"cell": {"a": 7.124, "b": 7.114, "c": 8.826, "beta": 107.48}, "sites": [["Ba", "2e", 0.2402, 0.25, 0.0565], ["La", "2e", 0.2284, 0.25, 0.5579], ["In", "2e", 0.7659, 0.25, 0.6812], ["Se", "2e", 0.5466, 0.25, 0.3958], ["Se", "2e", 0.5667, 0.25, 0.8752], ["Se", "4f", 0.0199, 0.5171, 0.7317]], "relaxed_in": "r²SCAN+rVV10", "starting_structure": "a calculated one from the Alexandria database"}, "ground_state": {"method": "r²SCAN+rVV10", "program": "dft", "energy_above_hull_meV_per_atom": 76, "magnetic_order": "none"}, "run_times": {"this_property": ["r²SCAN+rVV10 single point with band energies, 6 runs (14 atoms, 24 k-points): from 14 s (bands at 40 k-points) to 36 s (bands at 173 k-points) on 16 vCPUs (AMD EPYC), summing to 2.9 min.", "BoltzTraP2, band interpolation and Boltzmann transport (14 atoms, 3 bands, 691 irreducible k-points): 15 s on 4 vCPUs (Intel Xeon).", "Together these used 47 vCPU-minutes."]}}